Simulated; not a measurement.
{"what": "the Al 2p, O 1s and Ge 2p XPS lines at a defect", "defect": "a dangling bond on Si, backed by two Ge and one O", "passivant": "Al in place of the Si", "place": "0.4 Å into the Si₀.₇₅Ge₀.₂₅ from interface 4, the lower (001) face of Si₀.₇₅Ge₀.₂₅ under SiO₂", "stack": "HfO₂/SiO₂ on Si₀.₇₅Ge₀.₂₅(001)", "series": ["XPS lines: one dangling bond's passivants (at H114, a dangling bond on Si, backed by two Ge and one O) in a stack of HfO₂/SiO₂ on Si₀.₇₅Ge₀.₂₅(001), by the passivant", "XPS lines: Al in place of the Si on the dangling bonds in a stack of HfO₂/SiO₂ on Si₀.₇₅Ge₀.₂₅(001)"], "model": "The clean cell has 289 atoms and is 10.9 × 10.9 Å in the plane. It repeats 16 Å of Si₀.₇₅Ge₀.₂₅, 6 Å of amorphous SiO₂, 10 Å of amorphous HfO₂ and 6 Å of amorphous SiO₂, with no vacuum. The cell is a periodic stack of 16 Å of Si₀.₇₅Ge₀.₂₅(001), at Si's r²SCAN lattice in the plane, and 10 Å of amorphous HfO₂, of about 9.5 g/cm³, with 6 Å of amorphous SiO₂ between them on each side. The alloy is ordered, and its outermost plane on each face is all Si. The channel's two faces have 24 Si–O and 4 Si–H bonds, and 2 Si–Si between their own atoms. The film has just enough oxygen to close every shell. The learned potentials NEP89 and PET-MAD melted the film and cooled it over about 160 ps, with restraints that kept the faces' chosen bonds, the layers and a small dipole, and kept it from crystallising. It was chosen from several such quenches for a clean gap and a weak field in the channel, in r²SCAN, as HfO₂/SiO₂ on Si(001), whose elements were then changed. r²SCAN made and undid 12 defects in it, to let it settle, and relaxed its atoms and its period. A real interface has many local structures, and this is only one model.", "method": "XPS binding energies by ΔSCF in VASP 6.6.1, with plane waves to 420 eV and PAW potentials, in the screened hybrid HSE06, the meta-GGA r²SCAN and the GGA PBEsol, each self-consistent. A binding energy is the total energy with one core electron taken from one atom, less the ground state's, with the atoms held. The valence electrons relax about the hole. The hole is spherical and has no spin, and the other core electrons are frozen, so there are no multiplets, spin–orbit splittings, satellites or widths. The structures were relaxed beforehand in our DFT code's HSE06. The runs have the one k-point (¼, ¼, ¼). The electron leaves the cell, and the hole's periodic images are removed by this study's own solution of Komsa and Pasquarello's model, with the layers' calculated optical permittivities. That leaves a lone hole at its nearest interface, with the thick layer on each side going on for ever, and with any layer of under 8.5 Å between them as it is. No layer has free carriers. The defect has the lowest form that a search found near its site, from starts that were built by rule or proposed by learned potentials. It's named as it was built, and its bonds show what it became. Only a few of the added and near atoms have a hole. Most near ones were picked for a bond to an added atom or for the largest change of their potential in our DFT code, so they aren't typical. Each charge has the spin that a search for lower electronic states found in our DFT code, and keeps it with the hole. Of the charges that stayed at the defect, those given are up to three that HSE06 has lowest as the Fermi level crosses the gap of Si₀.₇₅Ge₀.₂₅, with the one at its top, and the neutral one of a bare O vacancy. None under −4 was tried, and those over +4 only for some impurities and added protons. The defect's own images are removed by that model too, with static permittivities, and its cell is lined up with the clean stack at the far atoms. The PAW files are Al_GW, Ge_d_GW, H, Hf_sv_GW, O and Si_GW. VASP's warning from BRMIX comes once, as a charged cell's run starts from neutral atoms' densities, and is harmless there. Where mixing didn't settle, a run went on by direct minimisation, and any error from FEXCP is that first try's.", "known_errors": "Against measurements, this study's HSE06 values (r²SCAN's at metals) were off on average by 0.32 eV (28.4%) in 55 shifts of atoms at interfaces or defects (with the right sign in 50 of the 51 of 0.3 eV or more), 0.33 eV (12.1%) in 16 shifts between layers (with the right sign in 16 of the 16 of 0.3 eV or more) and 0.42 eV (42% of a typical shift of 1 eV) in 38 lines counted from another element's or from a metal's Fermi level. Our marks are 25% with nine right signs in ten for each of the first two groups, and 0.5 eV for the third. By those, the first misses. Without GeO₂'s values, whose miss led us to change Ge's PAW file, the first group was 0.29 eV (26.6%) off, and the first misses. 49 more measured values have no calculated one. A measured peak's assignment to a bonding is itself often inferred, and some were measured on another shell, as Ga's and Ge's 3d. Of the shifts in the first two groups, O's 12 were 0.50 eV (32.1%) off; Ge's 5 were 0.70 eV (39%) off, too small. As a test of the frozen core, HSE06's shifts between gas molecules were set against all-electron ΔSCF in PySCF: Al 2p was, on average over 2 shifts, 0.15 eV (12%) off; O 1s was, on average over 15 shifts, 0.02 eV (1%) off; Ge 2p was, on average over 4 shifts, 0.04 eV (1%) too large. In r²SCAN, a cell of twice the area moved six shifts in three clean stacks by up to 0.04 eV (4% of a shift of 1 eV), and a 4 × 4 mesh of k-points by up to 0.01. A shift between two layers includes this model's interface dipole. Its error can only be judged from the band offsets, which have the functional's own error too. In our DFT code's HSE06 its barrier for holes from amorphous HfO₂ into amorphous SiO₂, as a mean over its interfaces, is 0.54 eV (53%) under the median of 2 laboratories' measurements. Over this study's defects the size checks average 0.02, 0.03 and 0.07 eV at charges 0, ±1 and ±2 (about 9, 3 and 6% of the initial-state changes), though far-reaching forms have none. At ±3 and ±4, where few have one, the correction for the defect's images averages 0.4 eV (25%). No higher charge has one, so those are the least sure. ", "notes": ["A hole and its periodic images can pull an empty level under the filled ones, and the lowest state then has electrons in that level, which sudden photoemission need not put there. Where that happened or was likely, or the run didn't settle, the value is instead that of the state which direct minimisation reaches from the ground state's orbitals, with no empty bands, of which VASP warns. That is so in r²SCAN and PBEsol for O212 in the clean stack, O247 in the clean stack and O142 in the clean stack."], "conventions": "A shift is positive where the binding energy is higher, and counts from a layer's mean line in the clean stack: O 1s from that of the amorphous SiO₂ between interfaces 1 and 2 and Ge 2p from that of the Si₀.₇₅Ge₀.₂₅. A mean line is that of the layer's regular inner atoms, with their mean initial state and the mean screening of up to three of them. A shift's initial-state part is that of the core's Kohn–Sham level in the ground state, and its final-state part is the rest, which comes from how the hole is screened. Each binding energy is calculated as a difference from the same line in a gas, and put on an absolute scale by the measured Al 2p at 79.33 eV in Al(C₅H₇O₂)₃ (as given in Schaaf, Lawrence Berkeley Laboratory preprint LBL-4176, 1975, on an old scale that is probably about 0.2 eV low) and O 1s at 539.9 eV in H₂O (as given in Huang, J. Chem. Theory Comput., 20, 7990, 2024). A shift uses no measured value. The valence edge of Si₀.₇₅Ge₀.₂₅ is its bulk's, at the layer's middle in the clean stack, in each functional's own bands, and a crystal's includes spin–orbit coupling. Its distance from this cell's last filled level is our DFT code's, with r²SCAN's for PBEsol. A measurement from the Fermi level is higher by that level's height over the edge. An IAO charge is an atom's charge in our DFT code's intrinsic atomic orbitals, in HSE06, without the hole. Atoms keep their numbers in the clean stack. A depth counts from the plane that divides two layers, which an interface's own atoms can lie on either side of. Interface 1 is the upper (001) face of Si₀.₇₅Ge₀.₂₅ under SiO₂. Interface 2 is the first interface of SiO₂ with HfO₂. Interface 3 is the second interface of SiO₂ with HfO₂. Interface 4 is the lower (001) face of Si₀.₇₅Ge₀.₂₅ under SiO₂. Added atoms follow the last. A change is an atom's binding energy with the defect, less its own in the clean stack. Places in Å count from the defect's centre, with z across the layers.", "mean_lines_of_the_clean_stack": [{"line": "Ge 2p", "layer": "Si₀.₇₅Ge₀.₂₅", "inner_atoms": 16, "of_which_a_hole_counts_in_the_mean": 1, "shift_eV": "the zero", "Ge 2p binding energy from the valence edge of Si₀.₇₅Ge₀.₂₅, less that of gaseous GeH₄ from the vacuum, eV": {"HSE06": -7.98, "r²SCAN": -7.84, "PBEsol": -7.61}, "standard_deviation_of_their_initial_state_shifts_in_PBEsol_eV": 0.04, "slope_of_the_layer's_initial_state_shifts_along_z_in_PBEsol_eV_per_nm": 0.04, "part of the line that is screening by the other layers, in the continuum model, eV": 0.02}, {"line": "O 1s", "layer": "amorphous SiO₂ between interfaces 1 and 2", "inner_atoms": 14, "of_which_a_hole_counts_in_the_mean": 3, "shift_eV": "the zero", "O 1s binding energy from the valence edge of Si₀.₇₅Ge₀.₂₅, eV": {"HSE06": 532.23, "r²SCAN": 532.53, "PBEsol": 532.67}, "standard_deviation_of_their_initial_state_shifts_in_PBEsol_eV": 0.16, "slope_of_the_layer's_initial_state_shifts_along_z_in_PBEsol_eV_per_nm": -0.34, "part of the line that is screening by the other layers, in the continuum model, eV": -0.55}, {"line": "O 1s", "layer": "amorphous HfO₂", "inner_atoms": 27, "of_which_a_hole_counts_in_the_mean": 3, "shift_eV": {"HSE06": -1.34, "r²SCAN": -1.39, "PBEsol": -1.31}, "O 1s binding energy from the valence edge of Si₀.₇₅Ge₀.₂₅, eV": {"HSE06": 530.89, "r²SCAN": 531.14, "PBEsol": 531.36}, "standard_deviation_of_their_initial_state_shifts_in_PBEsol_eV": 0.23, "slope_of_the_layer's_initial_state_shifts_along_z_in_PBEsol_eV_per_nm": 0.02, "part of the line that is screening by the other layers, in the continuum model, eV": 0.01}, {"line": "O 1s", "layer": "amorphous SiO₂ between interfaces 3 and 4", "inner_atoms": 16, "of_which_a_hole_counts_in_the_mean": 3, "shift_eV": {"HSE06": 0.05, "r²SCAN": 0.04, "PBEsol": 0.03}, "O 1s binding energy from the valence edge of Si₀.₇₅Ge₀.₂₅, eV": {"HSE06": 532.28, "r²SCAN": 532.57, "PBEsol": 532.7}, "standard_deviation_of_their_initial_state_shifts_in_PBEsol_eV": 0.33, "slope_of_the_layer's_initial_state_shifts_along_z_in_PBEsol_eV_per_nm": -0.11, "part of the line that is screening by the other layers, in the continuum model, eV": -0.55}], "the_same_atoms_in_the_clean_stack": [{"atom": "O110", "place": "0.1 Å into the amorphous SiO₂ from interface 4", "bonds_angstrom": {"Si4": 1.632, "Si3": 1.632}, "bond_angles_degrees": [145], "iao_charge": -0.9, "O 1s shift, eV": {"HSE06": -1.19, "r²SCAN": -1.17, "PBEsol": -1.14}, "parts_of_PBEsol's_shift_eV": {"initial_state": -0.15, "final_state": -0.99}}, {"atom": "Ge15", "place": "1.8 Å into the Si₀.₇₅Ge₀.₂₅ from interface 4", "bonds_angstrom": {"Si7": 2.359, "Si4": 2.364, "Si20": 2.377, "Ge23": 2.428}, "iao_charge": -0.21, "Ge 2p shift, eV": {"HSE06": -0.08, "r²SCAN": -0.08, "PBEsol": -0.07}, "parts_of_PBEsol's_shift_eV": {"initial_state": -0.14, "final_state": 0.07}}], "with_the_defect": [{"charge": "0", "net_spin_moment_mu_B": 0, "Fermi levels at which our DFT code's HSE06 has it lowest of the charges that stayed at the defect, in eV over the valence edge of Si₀.₇₅Ge₀.₂₅ where that layer comes nearest, in a gap of 0.91 eV": [0.0, 0.91], "place": "0.7 Å into the Si₀.₇₅Ge₀.₂₅ from interface 4", "new_bonds_angstrom": {"Ge10–Al290": 2.36, "Ge15–Al290": 2.38, "O110–Al290": 1.69}, "atoms_with_a_hole": [{"atom": "Al290", "which": "added", "place": "0.7 Å into the Si₀.₇₅Ge₀.₂₅ from interface 4", "bonds_angstrom": {"O110": 1.687, "Ge10": 2.364, "Ge15": 2.379}, "bond_angles_degrees": [110, 113, 121], "iao_charge": 0.77, "Al 2p binding energy from the valence edge of Si₀.₇₅Ge₀.₂₅, eV": {"HSE06": 73.39, "r²SCAN": 73.49, "PBEsol": 73.75}}, {"atom": "O110", "which": "bonded to the added Al", "place": "0.1 Å into the amorphous SiO₂ from interface 4", "bonds_angstrom": {"Si3": 1.619, "Al290": 1.687}, "bond_angles_degrees": [133], "iao_charge": -0.92, "O 1s shift, eV": {"HSE06": -1.79, "r²SCAN": -1.78, "PBEsol": -1.73}, "parts_of_PBEsol's_shift_eV": {"initial_state": -0.64, "final_state": -1.09}, "change_eV": {"HSE06": -0.6, "r²SCAN": -0.61, "PBEsol": -0.6}, "parts_of_PBEsol's_change_eV": {"initial_state": -0.49, "final_state": -0.11}}, {"atom": "Ge15", "which": "bonded to the added Al", "place": "1.8 Å into the Si₀.₇₅Ge₀.₂₅ from interface 4", "bonds_angstrom": {"Si7": 2.333, "Al290": 2.379, "Si20": 2.381, "Ge23": 2.416}, "iao_charge": -0.31, "Ge 2p shift, eV": {"HSE06": -0.27, "r²SCAN": -0.26, "PBEsol": -0.23}, "parts_of_PBEsol's_shift_eV": {"initial_state": -0.25, "final_state": 0.02}, "change_eV": {"HSE06": -0.19, "r²SCAN": -0.18, "PBEsol": -0.17}, "parts_of_PBEsol's_change_eV": {"initial_state": -0.11, "final_state": -0.06}}], "near_atoms_angstrom": {"Al290": [0.0, 0.0, 0.0], "O110": [-1.08, -1.03, -0.78], "Ge10": [-1.18, 1.76, 1.04], "Ge15": [1.73, -1.17, 1.13], "Si3": [-1.98, -2.28, -0.28], "Si19": [-2.43, 0.22, 2.43], "Si20": [0.4, -2.52, 2.58], "Si18": [0.34, 2.98, 2.44], "Ge23": [3.1, 0.31, 2.46], "Si11": [-3.7, -1.19, 0.97], "Si12": [-0.88, -3.79, 1.1], "Si7": [3.3, -2.36, -0.13], "Si28": [-1.02, -1.1, 3.82], "Si1": [-2.39, 3.39, -0.19], "O113": [-2.22, -3.14, -1.64], "O155": [-1.61, -1.37, -3.73], "O115": [3.08, 2.72, -1.47]}, "PBEsol's initial-state changes of the near atoms' lines, with no hole, eV": {"O110 1s": -0.49, "Ge10 2p": -0.09, "Ge15 2p": -0.11, "Si3 2p": -0.19, "Si19 2p": 0.06, "Si20 2p": 0.02, "Si18 2p": -0.01, "Ge23 2p": -0.01, "Si11 2p": -0.03, "Si12 2p": -0.03, "Si7 2p": -0.04, "Si28 2p": 0.02, "Si1 2p": -0.04, "O113 1s": -0.05, "O155 1s": -0.01, "O115 1s": 0.04}}], "agreement_of_the_functionals_on_the_changes": {"margin": 0.1, "all methods": {"on_each_atom's_sign": {"agree": 2, "disagree": 0}, "on_each_pair's_order": {"agree": 1, "disagree": 0}}, "r²SCAN against HSE06": {"on_each_atom's_sign": {"agree": 2, "disagree": 0}, "on_each_pair's_order": {"agree": 1, "disagree": 0}, "mean_difference": 0.0, "mean_absolute_difference_as_percent_of_the_mean_size": 2.5, "mean_absolute_difference_in_changes_between_atoms_as_percent_of_their_mean_size": 4.9}, "PBEsol against HSE06": {"on_each_atom's_sign": {"agree": 2, "disagree": 0}, "on_each_pair's_order": {"agree": 1, "disagree": 0}, "mean_difference": 0.01, "mean_absolute_difference_as_percent_of_the_mean_size": 2.5, "mean_absolute_difference_in_changes_between_atoms_as_percent_of_their_mean_size": 4.9}}, "median minutes for one hole on 32 CPUs, with each functional starting from the last one's orbitals": {"PBEsol": 12.9, "r²SCAN": 13.0, "HSE06": 83.7}, "run_times": ["single points of the ground state in VASP, in PBEsol, then r²SCAN, then HSE06, 2 runs (288 to 289 atoms): 5,301 to 7,828 s each on 32 vCPUs (AMD EPYC).", "single points with a core hole in VASP, in PBEsol, then r²SCAN, then HSE06, 15 runs (288 to 289 atoms): 3,766 to 10,759 s each on 32 vCPUs (AMD EPYC, Intel Xeon).", "single points with a core hole and no empty bands in VASP, from PBEsol's ground state, in PBEsol, then r²SCAN, 3 runs (289 atoms): 1,570 to 3,064 s each on 32 vCPUs (AMD EPYC, Intel Xeon)."]}